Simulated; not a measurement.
{"formula": "InGa7As8", "space_group": "F-43m", "property": "point defect", "of": {"defect": "Mg on Ga's site", "site": ["Ga", "4b", 0.5, 0.5, 0.5]}, "method": {"name": "HSE06 supercell at one k-point, with the atoms held where r²SCAN left them after a search in PBEsol, and corrected for its size", "program": "VASP 6.6.1, with our DFT code for the band gap and the permittivities, and pydefect 0.10.1 for the correction", "known_error": "Only two deep acceptors' levels were checked, which were 0.06 and 0.13 eV deeper than measured."}, "notes": ["Charges from +1 to −1 were calculated, in a supercell of 64 atoms whose images lie 11.4 Å apart. There, at one mean-value k-point, away from Γ, VASP relaxed seven defect structures with PBEsol, and then, with r²SCAN, the best at each charge that the defect held. A relaxation stops, often at its first step in the second functional, once it is predicted to gain under 4 meV more in the first or 8 meV in the second, and that gain is counted. One that runs out of steps may have up to 50 meV left. The size correction (after Kumagai and Oba) uses a static permittivity of 14.1. Of two sites it is on the one that is lowest at a charge of −1, by 0.08 eV in PBEsol. Its other charges were started only there, and on another site its levels may differ.", "Only the nearest neighbours are listed, so longer bonds may be left out.", "A shallow level's depth isn't the hybrid's own, since the model takes its mass and permittivity from the study in r²SCAN."], "caution": "Some of these results are doubtful; see the notes after them.", "structure": {"cell": {"a": 11.448}, "sites": [["In", "4a", 0, 0, 0], ["Ga", "4b", 0.5, 0.5, 0.5], ["Ga", "24g", 0.0001, 0.25, 0.25], ["As", "16e", 0.1298, 0.1298, 0.1298], ["As", "16e", 0.625, 0.625, 0.625]], "relaxed_in": "r²SCAN", "starting_structure": "an ordered model of a disordered alloy, made by putting other elements into a structure from the Materials Project or the Crystallography Open Database and relaxing it with the learned potential PET-OMat"}, "values": {"host_band_gap_eV": 1.05, "stable_charges": [0, -1], "transition_levels": [{"charges": "0/-1", "above_valence_band_eV": 0.03, "below_conduction_band_eV": 1.02, "kind": "shallow acceptor"}]}, "ground_state": {"method": "r²SCAN", "program": "our DFT code", "energy_above_hull_meV_per_atom": 14, "magnetic_order": "none"}, "notes_on_the_results": {"notes": ["VASP then ran HSE06 on two of the defect's structures and on the perfect cell, with the atoms held. Those are the states that were stable in r²SCAN or might become so, and the hybrid hasn't tested any other charge. The valence-band top is the perfect cell's highest level, moved by r²SCAN's step from its k-point to the true top, and the gap of 1.1 eV is HSE06's by our DFT code.", "As the Fermi level rises through the gap, the defect's charge goes from 0 to −1. (0/−1) is shallow: no deeper state of its hole was found, and a hydrogen-like model with a calculated band mass of 0.44 free-electron masses binds it by roughly 0.03 eV. No positive state was found to be stable in the gap.", "Counting from the valence-band top, the study from r²SCAN's energies, in the same gap, has (0/−1) shallow, about 0.03 eV from the valence-band top by a hydrogen-like model.", "At a charge of −1, it has 4 As at 2.55 Å, where Ga had 4 As at 2.48 Å.", "In HSE06 some of the charge is in a band at a charge of 0, so that state is left out.", "These further numbers aren't settled. A state at a charge of 0 isn't counted, since some of the charge is in a band. If it is counted, then by HSE06's own states, at 0 and −1, (0/−1) lies 0.05 eV above the valence-band top. The energy of so spread a hole depends on the cell. At its one k-point, the perfect crystal's highest filled level lies 0.19 eV below the valence-band top, and the hole gains up to 0.09 eV by exchange with itself.", "The remaining notes are on the crystal's structure and ground state.", "At its size, the gap in r²SCAN is typically 20 to 40% too narrow, by our tests, and can be under half the real one."]}, "run_times": {"this_property": ["Our DFT code, r²SCAN single point (16 atoms, 3×3×3 k-mesh): 6 s on 4 vCPUs (AMD EPYC).", "Our DFT code, HSE06 single point (16 atoms, 4×4×4 k-mesh): 68 s on 16 vCPUs (AMD EPYC).", "Our DFT code, r²SCAN single point with band energies (16 atoms, 4×4×4 k-mesh, bands at 4 k-points): 10 s on 4 vCPUs (AMD EPYC).", "Our DFT code, r²SCAN DFPT Γ-point phonons, permittivity and Born charges with their ground state (16 atoms, 5×5×5 k-mesh, 5×5×5 k-mesh for the density and further k-points of its own for the field's response): 1.9 min on 16 vCPUs (AMD EPYC).", "pydefect, finite-size charge corrections, 7 runs: 2 to 4 s each on 4 vCPUs, summing to 19 s.", "Its runs, timed or not, include those on the perfect crystal, and the semilocal search for the defect's structures."]}}